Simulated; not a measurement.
{"formula": "Ca2Au4SnGe3", "space_group": "P-4m2", "property": "optical response and colour of a metal", "method": {"name": "r²SCAN", "program": "dft", "known_error": "In our tests on 21 metals, its reflectance near 633 nm missed the measured one by 4 percentage points in the median, but by 19 to 28 in copper, TiN and AuAl₂, and in an earlier test by 38 in VN."}, "notes": ["The spectrum is that of independent particles, without local fields or spin–orbit coupling. The free electrons' damping isn't calculated, but taken as 0.1 eV. The transitions between bands are smeared by 0.1 eV, and their lifetimes, which would smooth peaks and dips, are left out.", "A reflectance is a flat surface's at normal incidence, and the colour is that of its mirror reflection in daylight. They and ε are means over polarisations. The film is free-standing and has that mean ε, and the sunlight is AM1.5G. The sphere is far smaller than the wavelength, and a value for a range is a mean over photon energy. The dip is the lowest clear local minimum from 390 to 750 nm, and its place is only rough.", "r²SCAN puts the filled d bands of Au too high, so any transitions from them begin too low, in a true metal by some tenths of an eV.", "The lowest plasmon is taken as the first energy at which ε₁ rises through zero with an ε₂ under 2, or under 5 if that zero is sharp. The strongest peak of energy loss can lie far higher. Over 8 eV ε₁ often grazes zero, so the plasmon can be many eV wide, and another zero could have counted. Its energy hasn't been tested against measurement."], "structure": {"cell": {"a": 4.387, "c": 11.122}, "sites": [["Ca", "2g", 0, 0.5, 0.2297], ["Au", "1a", 0, 0, 0], ["Au", "1b", 0.5, 0.5, 0], ["Au", "2g", 0, 0.5, 0.6492], ["Sn", "1c", 0.5, 0.5, 0.5], ["Ge", "1d", 0, 0, 0.5], ["Ge", "2g", 0, 0.5, 0.8709]], "relaxed_in": "r²SCAN", "starting_structure": "a calculated one from the Alexandria database"}, "values": {"unscreened_plasma_energy_of_free_electrons_eV": 5.17, "polarisation_of_plasmon_and_onset": "none, as they are those of the mean ε", "lowest_plasmon_eV": 13.11, "interband_onset_eV": null, "reflectance_percent": {"450 nm": 48, "550 nm": 42, "633 nm": 47, "650 nm": 49}, "permittivity_at_633_nm": {"ε1": -2.2, "ε2": 9.6}, "dip_in_reflectance": {"wavelength_nm": 570, "reflectance_percent": 41}, "interband_ε2": {"0.5 eV": 79, "0.75 eV": 37, "1 eV": 26, "1.25 eV": 19, "1.5 eV": 13, "2 eV": 9.3, "3 eV": 13, "5 eV": 6.1}, "plasmonic_quality_−ε1/ε2_at_633_nm": 0.23, "colour_CIELAB": {"L*": 72, "a*": 3, "b*": -5, "C*": 6}, "sunlight_absorbed_by_an_opaque_piece_percent": 38, "daylight_through_a_10_nm_film_percent": 37, "width_of_hyperbolic_range_eV": 0.0, "absorption_of_a_small_sphere_in_water_um2_per_um3": {"400 to 700 nm": 20, "700 to 1350 nm": 6.5}, "mean_interband_ε2_from_800_to_2500_nm": 30}, "ground_state": {"method": "r²SCAN", "program": "dft", "energy_above_hull_meV_per_atom": 48, "magnetic_order": "none"}, "notes_on_the_results": {"notes": ["The free electrons' plasma energy is 5.17 eV (5.2 across c and 5.1 along c). The mean ε₁ first rises through zero at 2.09 eV, but with an ε₂ of 9.8 that is too damped to count as a plasmon. The lowest zero that is sharp, or has little loss, is the plasmon at 13.11 eV.", "Up to 8 eV, the mean ε₂ of the transitions between bands has a local peak of 14 at 2.6 eV. It is already over 1 at 0.3 eV, the lowest energy that is looked at, so no onset is given. A clear window, in which it stays under 1 just above the plasmon, is looked for only where the plasmon lies under 5 eV.", "At 633 nm, depending on the polarisation, it reflects 49% across c and 42% along c, a contrast of 7 points.", "Between 0.5 and 5 eV, a small sphere of it in water absorbs with its most prominent peak at 1.92 eV, where its cross-section for each volume is 22 μm² per μm³ and ε is −2.4 + 7.2i for the polarisation that absorbs most. By 5 eV that cross-section has risen further, to 78. The sphere's plasmon needs ε₁ near −3.5 and a small ε₂.", "From 2.58 eV to 2.88 eV, ε₁ is negative for one polarisation and positive for another, and that is the widest of several such stretches. But to count as hyperbolic it has to be larger in size than ε₂ in both, and no such range is 0.05 eV wide. Within that stretch it comes nearest at 2.76 eV, where ε is −0.80 + 13i across c and 1.4 + 15i along c."]}, "run_times": {"this_property": ["r²SCAN single point with independent-particle optics (10 atoms, 294 k-points, 147-point k-mesh for the optics, 149 bands, k·p interpolation between the k-points): 91 s on 4 vCPUs (AMD EPYC)."]}}